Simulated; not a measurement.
{"formula": "Au6GaSn2", "space_group": "C2/m", "property": "Bader charges", "method": {"name": "r²SCAN, with Bader's analysis of the density", "program": "our DFT code", "known_error": "In our tests on over 100 crystals, our DFT code's and VASP's mean charges of an element differed by 0.01 e in the median, and by about 0.3 e at most, in perchlorates, where our DFT code's match a calculation with all the electrons."}, "notes": ["Sites are numbered by element in the order of the structure's list, and are given only where an element's atoms differ by 0.05 e or more.", "A Bader charge is not an oxidation state: in a salt it's usually smaller, and in an alloy it also counts how the atoms share the space.", "Our own script averages the atoms' charges, and gives any maximum of the density on a bond between two like atoms of a non-metal or metalloid to those atoms.", "Electrons between the atoms, as in an electride, count as an atom's unless the density has a maximum there.", "The values leave out spin–orbit coupling."], "values": {"mean_charges_e": {"Au": -0.4, "Ga": 0.78, "Sn": 0.8}, "charges_of_unlike_sites_e": {"Au1": -0.39, "Au2": -0.51, "Au3": -0.29}, "mean_basin_volumes_Å3": {"Au": 22.5, "Ga": 12.6, "Sn": 22.4}}, "structure": {"cell": {"a": 12.542, "b": 4.26, "c": 8.309, "beta": 120.04}, "sites": [["Au", "4i", 0.1157, 0, 0.807], ["Au", "4i", 0.2701, 0, 0.2937], ["Au", "4i", 0.3712, 0, 0.9546], ["Ga", "2a", 0, 0, 0], ["Sn", "4i", 0.1274, 0, 0.4665]], "relaxed_in": "r²SCAN", "starting_structure": "a calculated one from the Alexandria database"}, "ground_state": {"method": "r²SCAN", "program": "our DFT code", "energy_above_hull_meV_per_atom": 32, "magnetic_order": "none"}, "run_times": {"this_property": ["Our DFT code, r²SCAN single point with Bader charges (9 atoms, 450 k-points): 14 s on 16 vCPUs (AMD EPYC)."]}}